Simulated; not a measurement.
{"material": "amorphous Al₂O₃ on GaSb", "family": "amorphous insulators on silicon, germanium and other cubic channels", "design": {"channel": "GaSb", "host": "Al", "guest": "Al", "share": 0.2, "nitrogen": 0}, "what": "one periodic stack of amorphous Al₂O₃ and GaSb(001), with two interfaces", "formula": "Al74Ga48O123Sb40", "method": "A stack is periodic, with two abrupt interfaces on GaSb(001), and has no native oxide, interlayer, hydrogen or fixed charge. Both of the channel's faces end in Ga. The insulator has just enough extra anions to take the electrons of the faces' cut bonds. The insulator was melted and quenched between the faces by the learned potential PET-MAD, with every mass set to 25 u, under restraints that keep the channel whole, its back bonds free of anions, the anions apart and the film unpolarised. Then r²SCAN relaxed it for up to about eight steps at one k-point, with the channel's inner planes held, and lined up the two sides by the potentials at their atoms. The insulator's edges are medians over 6 cells of the glass alone, which PET-MAD quenched and r²SCAN relaxed. They are from PBE0 with 1/ε∞ of exact exchange, in one snapshot of PET-MAD's zero-point and 300 K vibrations. The channel's edges are HSE06's at r²SCAN's lattice, with the valence edge raised as spin–orbit coupling raises r²SCAN's. The code is our DFT code, but for the channel's lattice and spin–orbit shift and the glass's ε∞, which are VASP's.", "check_against_measurements": {"summary": "This method failed its check, against internal photoemission from one group on 12 channels and photoemission from seven groups on silicon. Between channels, a change in the insulator's conduction edge over the channel's valence edge was 0.68 eV off (root mean square), where 0.5 was allowed and predicting no change gives 0.70. A change of insulator was 0.69 eV off for electrons, against 0.64, and 0.87 for holes, against 0.92. Without silica, both were about twice as far off as predicting no change. Against internal photoemission, the conduction edges of insulators other than silica lay 0.5 eV too low on silicon, on average, and 0.5 eV too high on germanium. Barriers for holes were 0.7 eV too high on average, and Al₂O₃'s and HfO₂'s on silicon 0.9 to 2.3 eV too high. Nine of the alloy channels weren't compared, SiGe among them. The channel's gap, which the barrier for electrons subtracts, is unchecked, as are the density, the permittivity and the bonds.", "properties": {}}, "caveats": ["The potential feels no long-range field, and it sets where the ions near the interface end up, and so the interface's dipole. Melting eight pairs again in r²SCAN moved their mean barriers by up to 0.7 eV, and the standard errors leave that out.", "A stack has a gap if r²SCAN gives it over 0.3 eV at its one k-point. The others are averaged in, and the mean is unsound if they are the majority.", "By our own rule, a cell is partly crystallised if its cations' strongest Bragg peak is over half a perfect crystal's. Glassy ones have 0.15 to 0.4 of it, and some lie between.", "The hybrid's gaps of these glasses can miss those of real films by about 2 eV either way. Silica's is 9.9 eV against a measured 8.9 (Afanas'ev and Stesmans, 2000)."], "against_photoemission": "In this design's mean, the insulator's conduction edge over the channel's valence edge is 0.17 eV below one group's measured value, and the barrier for holes is 1.37 eV above what follows from that group's gap of the insulator.", "this_stack": {"electron_barrier_ev": 3.042, "hole_barrier_ev": 3.691, "r2scan_gap_at_one_k_point_ev": 1.011}, "mean_of_all_stacks": {"electron_barrier_ev": 2.362, "hole_barrier_ev": 4.372, "percent_with_a_gap": 100.0}, "partly_crystallised": false, "strongest_bragg_peak_of_the_cations": 0.188, "mean_atom_of_the_channel_faces": {"bonds_to_insulator_anions": 1.938, "bonds_to_insulator_cations": 0.312, "bonds_along_the_face": 0.0, "share_with_under_four_bonds": 0.062}, "largest_force_left_ev_angstrom": 0.099, "quench_ps": 13.8, "structure_from_learned_potential": {"lattice_angstrom": [[12.272, 0.0, 0.0], [0.0, 12.272, 0.0], [0.0, 0.0, 32.623]], "sites_fractional": [["Ga", 0.9704, 0.943, 0.4768], ["Ga", 0.2942, 0.2632, 0.4714], ["Ga", 0.9603, 0.4656, 0.459], ["Ga", 0.2239, 0.7098, 0.4937], ["Ga", 0.5025, 0.9812, 0.4614], ["Ga", 0.7954, 0.2455, 0.4701], ["Ga", 0.5125, 0.4675, 0.4672], ["Ga", 0.7701, 0.7316, 0.4651], ["Sb", 0.1323, 0.3655, 0.4272], ["Sb", 0.3776, 0.1173, 0.4214], ["Sb", 0.1261, 0.8477, 0.4315], ["Sb", 0.3758, 0.6231, 0.4347], ["Sb", 0.6468, 0.3572, 0.4214], ["Sb", 0.8891, 0.1014, 0.425], ["Sb", 0.6353, 0.8602, 0.421], ["Sb", 0.8779, 0.6167, 0.4121], ["Ga", 0.0038, 0.2464, 0.3785], ["Ga", 0.2393, 0.9887, 0.3789], ["Ga", 0.0062, 0.7539, 0.3745], ["Ga", 0.253, 0.5017, 0.381], ["Ga", 0.5017, 0.2491, 0.3755], ["Ga", 0.7497, 0.9983, 0.3762], ["Ga", 0.4909, 0.7439, 0.3789], ["Ga", 0.7433, 0.4943, 0.3723], ["Sb", 0.125, 0.125, 0.3292], ["Sb", 0.375, 0.375, 0.3292], ["Sb", 0.125, 0.625, 0.3292], ["Sb", 0.375, 0.875, 0.3292], ["Sb", 0.625, 0.125, 0.3292], ["Sb", 0.875, 0.375, 0.3292], ["Sb", 0.625, 0.625, 0.3292], ["Sb", 0.875, 0.875, 0.3292], ["Ga", 0.0, 0.0, 0.2821], ["Ga", 0.25, 0.25, 0.2821], ["Ga", 0.0, 0.5, 0.2821], ["Ga", 0.25, 0.75, 0.2821], ["Ga", 0.5, 0.0, 0.2821], ["Ga", 0.75, 0.25, 0.2821], ["Ga", 0.5, 0.5, 0.2821], ["Ga", 0.75, 0.75, 0.2821], ["Sb", 0.125, 0.375, 0.2351], ["Sb", 0.375, 0.125, 0.2351], ["Sb", 0.125, 0.875, 0.2351], ["Sb", 0.375, 0.625, 0.2351], ["Sb", 0.625, 0.375, 0.2351], ["Sb", 0.875, 0.125, 0.2351], ["Sb", 0.625, 0.875, 0.2351], ["Sb", 0.875, 0.625, 0.2351], ["Ga", 0.0, 0.25, 0.1881], ["Ga", 0.25, 0.0, 0.1881], ["Ga", 0.0, 0.75, 0.1881], ["Ga", 0.25, 0.5, 0.1881], ["Ga", 0.5, 0.25, 0.1881], ["Ga", 0.75, 0.0, 0.1881], ["Ga", 0.5, 0.75, 0.1881], ["Ga", 0.75, 0.5, 0.1881], ["Sb", 0.125, 0.125, 0.1411], ["Sb", 0.375, 0.375, 0.1411], ["Sb", 0.125, 0.625, 0.1411], ["Sb", 0.375, 0.875, 0.1411], ["Sb", 0.625, 0.125, 0.1411], ["Sb", 0.875, 0.375, 0.1411], ["Sb", 0.625, 0.625, 0.1411], ["Sb", 0.875, 0.875, 0.1411], ["Ga", 0.9974, 0.0038, 0.096], ["Ga", 0.2464, 0.2565, 0.0945], ["Ga", 0.998, 0.5011, 0.0895], ["Ga", 0.2436, 0.7537, 0.0942], ["Ga", 0.5001, 0.0043, 0.0951], ["Ga", 0.7529, 0.2492, 0.0926], ["Ga", 0.4919, 0.5077, 0.096], ["Ga", 0.7555, 0.7459, 0.0948], ["Sb", 0.1248, 0.365, 0.0403], ["Sb", 0.391, 0.15, 0.0507], ["Sb", 0.1171, 0.8813, 0.049], ["Sb", 0.3645, 0.6259, 0.0471], ["Sb", 0.6217, 0.3884, 0.0517], ["Sb", 0.8901, 0.1285, 0.0445], ["Sb", 0.6352, 0.8818, 0.052], ["Sb", 0.8715, 0.6324, 0.0407], ["Ga", 0.0436, 0.2057, 0.9884], ["Ga", 0.246, 0.0287, 0.017], ["Ga", 0.9794, 0.7835, 0.9952], ["Ga", 0.2761, 0.47, 0.9976], ["Ga", 0.4951, 0.2928, 0.9985], ["Ga", 0.7845, 0.9759, 0.0044], ["Ga", 0.5191, 0.7413, 0.0121], ["Ga", 0.702, 0.534, 0.0017], ["O", 0.9745, 0.4125, 0.7247], ["O", 0.7443, 0.5928, 0.5889], ["Al", 0.4331, 0.154, 0.8001], ["Al", 0.2641, 0.5126, 0.7411], ["Al", 0.2962, 0.7259, 0.6908], ["O", 0.4886, 0.0518, 0.6824], ["O", 0.4392, 0.8322, 0.5755], ["O", 0.9225, 0.0347, 0.9059], ["O", 0.5915, 0.6287, 0.9833], ["O", 0.8511, 0.8507, 0.4904], ["Al", 0.0379, 0.2941, 0.8405], ["O", 0.6366, 0.4358, 0.6326], ["O", 0.7391, 0.0268, 0.9538], ["Al", 0.4696, 0.5558, 0.7965], ["O", 0.4135, 0.2795, 0.6948], ["Al", 0.9111, 0.5148, 0.6955], ["Al", 0.6757, 0.6978, 0.6142], ["Al", 0.074, 0.6858, 0.7809], ["O", 0.2892, 0.3976, 0.8903], ["O", 0.706, 0.2139, 0.5145], ["O", 0.8684, 0.7052, 0.5425], ["Al", 0.7022, 0.8288, 0.6967], ["Al", 0.2961, 0.1746, 0.5739], ["Al", 0.0723, 0.0452, 0.7308], ["O", 0.8687, 0.8747, 0.974], ["O", 0.2515, 0.3063, 0.5988], ["Al", 0.2449, 0.8602, 0.8838], ["O", 0.6817, 0.8099, 0.5755], ["O", 0.6899, 0.6733, 0.9119], ["Al", 0.015, 0.5631, 0.6248], ["Al", 0.2786, 0.551, 0.6388], ["O", 0.3644, 0.9425, 0.8989], ["O", 0.7609, 0.0743, 0.8303], ["O", 0.172, 0.2342, 0.8404], ["O", 0.9549, 0.8791, 0.8057], ["Al", 0.6589, 0.3356, 0.5406], ["O", 0.4979, 0.8057, 0.9601], ["Al", 0.5687, 0.8957, 0.5865], ["O", 0.9818, 0.7366, 0.7424], ["Al", 0.498, 0.6897, 0.7229], ["O", 0.0179, 0.6076, 0.6793], ["Al", 0.0945, 0.1711, 0.6678], ["O", 0.6062, 0.2492, 0.963], ["Al", 0.6486, 0.2961, 0.7724], ["Al", 0.6684, 0.7458, 0.7858], ["Al", 0.0933, 0.9078, 0.8103], ["Al", 0.5361, 0.2121, 0.707], ["Al", 0.5353, 0.3511, 0.8495], ["Al", 0.2904, 0.726, 0.794], ["O", 0.9016, 0.5941, 0.8911], ["O", 0.3955, 0.4918, 0.759], ["O", 0.6327, 0.247, 0.5819], ["O", 0.765, 0.7994, 0.7492], ["Al", 0.3621, 0.9067, 0.5399], ["O", 0.6388, 0.852, 0.8193], ["O", 0.7248, 0.7236, 0.6627], ["O", 0.9116, 0.2348, 0.8569], ["O", 0.7986, 0.4958, 0.7282], ["Al", 0.4465, 0.9324, 0.9435], ["Al", 0.698, 0.1166, 0.5616], ["Al", 0.3924, 0.3854, 0.5297], ["O", 0.7651, 0.995, 0.5374], ["O", 0.3072, 0.1771, 0.7685], ["O", 0.9644, 0.5094, 0.5774], ["O", 0.2887, 0.7416, 0.9134], ["Al", 0.0076, 0.7186, 0.8753], ["O", 0.5258, 0.0484, 0.9247], ["O", 0.1554, 0.5153, 0.6128], ["O", 0.2548, 0.5784, 0.6923], ["Al", 0.3382, 0.2959, 0.6434], ["O", 0.1329, 0.6218, 0.5281], ["O", 0.8051, 0.3182, 0.6298], ["Al", 0.804, 0.8397, 0.5457], ["Al", 0.6662, 0.2955, 0.6313], ["O", 0.4764, 0.9543, 0.5131], ["Al", 0.6452, 0.1255, 0.9375], ["O", 0.6475, 0.2793, 0.8294], ["Al", 0.3899, 0.7034, 0.8716], ["Al", 0.2486, 0.0577, 0.9356], ["O", 0.8823, 0.5069, 0.6446], ["O", 0.0086, 0.3303, 0.7905], ["O", 0.5585, 0.6588, 0.7716], ["O", 0.4194, 0.2711, 0.8371], ["O", 0.9501, 0.9679, 0.7279], ["O", 0.8509, 0.475, 0.8136], ["Al", 0.6737, 0.3518, 0.9213], ["Al", 0.1649, 0.4807, 0.8964], ["Al", 0.1454, 0.0087, 0.5637], ["O", 0.0192, 0.0073, 0.531], ["Al", 0.8746, 0.3964, 0.7676], ["O", 0.1463, 0.1463, 0.5785], ["Al", 0.1851, 0.5019, 0.5576], ["Al", 0.6984, 0.5072, 0.826], ["Al", 0.0372, 0.95, 0.8874], ["O", 0.4341, 0.6996, 0.6756], ["O", 0.7715, 0.4246, 0.5514], ["Al", 0.7831, 0.2109, 0.8277], ["O", 0.5297, 0.3643, 0.9037], ["O", 0.5221, 0.753, 0.8827], ["O", 0.1088, 0.8267, 0.8626], ["O", 0.1408, 0.0292, 0.6827], ["Al", 0.293, 0.2565, 0.7238], ["O", 0.1612, 0.9564, 0.9175], ["Al", 0.4762, 0.909, 0.6825], ["O", 0.603, 0.1965, 0.6586], ["O", 0.5418, 0.489, 0.8362], ["O", 0.7419, 0.2174, 0.9092], ["O", 0.6513, 0.4459, 0.7781], ["O", 0.7088, 0.6575, 0.8288], ["O", 0.3376, 0.9892, 0.9729], ["O", 0.3905, 0.451, 0.6408], ["O", 0.9032, 0.3415, 0.4872], ["Al", 0.1052, 0.2883, 0.5854], ["O", 0.9364, 0.8328, 0.898], ["O", 0.0253, 0.6957, 0.5987], ["O", 0.7016, 0.6294, 0.4968], ["O", 0.3957, 0.3935, 0.9718], ["O", 0.1177, 0.6168, 0.8911], ["Al", 0.523, 0.5229, 0.6472], ["O", 0.1454, 0.0154, 0.7739], ["O", 0.3355, 0.077, 0.8322], ["O", 0.5395, 0.858, 0.6377], ["Al", 0.8311, 0.9215, 0.9197], ["O", 0.5626, 0.8288, 0.7174], ["O", 0.7362, 0.4645, 0.9519], ["Al", 0.2973, 0.2608, 0.8677], ["O", 0.1624, 0.7976, 0.786], ["O", 0.7148, 0.8971, 0.8867], ["O", 0.0013, 0.6464, 0.8253], ["O", 0.3567, 0.7293, 0.7445], ["O", 0.3191, 0.8084, 0.8402], ["O", 0.3787, 0.3899, 0.4741], ["Al", 0.6604, 0.9825, 0.8416], ["O", 0.2531, 0.8348, 0.5201], ["O", 0.1624, 0.7905, 0.6855], ["Al", 0.7804, 0.4635, 0.6104], ["O", 0.6329, 0.3254, 0.718], ["O", 0.3702, 0.6251, 0.8259], ["O", 0.3352, 0.8832, 0.6713], ["O", 0.5392, 0.4046, 0.5243], ["Al", 0.952, 0.5239, 0.8473], ["Al", 0.1985, 0.9142, 0.6591], ["Al", 0.5494, 0.6795, 0.931], ["Al", 0.4142, 0.4451, 0.92], ["Al", 0.4254, 0.0579, 0.8762], ["O", 0.1303, 0.9164, 0.6073], ["Al", 0.9925, 0.6324, 0.5476], ["O", 0.929, 0.5338, 0.5087], ["O", 0.9589, 0.2746, 0.569], ["O", 0.9732, 0.2398, 0.9421], ["O", 0.0546, 0.4229, 0.8665], ["Al", 0.8996, 0.8538, 0.7589], ["O", 0.1693, 0.1198, 0.9775], ["O", 0.588, 0.0393, 0.5899], ["O", 0.9521, 0.1017, 0.6542], ["Al", 0.9499, 0.3962, 0.5397], ["O", 0.1054, 0.0241, 0.8453], ["O", 0.0428, 0.2766, 0.6364], ["O", 0.2906, 0.0246, 0.5576], ["O", 0.7226, 0.449, 0.8779], ["O", 0.3378, 0.247, 0.5279], ["O", 0.209, 0.3729, 0.7385], ["Al", 0.772, 0.5568, 0.9093], ["O", 0.1068, 0.3878, 0.5421], ["Al", 0.2042, 0.1028, 0.8122], ["O", 0.3022, 0.6845, 0.6219], ["Al", 0.8933, 0.0261, 0.5606], ["Al", 0.5168, 0.1055, 0.6321], ["O", 0.323, 0.4925, 0.5499], ["O", 0.8262, 0.1242, 0.59], ["O", 0.4015, 0.1782, 0.614], ["O", 0.5659, 0.5557, 0.6991], ["O", 0.322, 0.1564, 0.905], ["Al", 0.0292, 0.7448, 0.6917], ["O", 0.5344, 0.0619, 0.8404], ["O", 0.5379, 0.1916, 0.7631], ["O", 0.1843, 0.5968, 0.7739], ["O", 0.0643, 0.1899, 0.7238], ["Al", 0.8956, 0.9786, 0.6757], ["Al", 0.8885, 0.1757, 0.9071], ["O", 0.9033, 0.8949, 0.5824], ["Al", 0.9096, 0.2228, 0.618], ["O", 0.4422, 0.5842, 0.9153], ["O", 0.9654, 0.8481, 0.6611], ["Al", 0.6569, 0.4685, 0.724], ["Al", 0.1831, 0.667, 0.9361], ["O", 0.5404, 0.6384, 0.6136], ["O", 0.2303, 0.2299, 0.6751], ["O", 0.7957, 0.2738, 0.7773], ["O", 0.0849, 0.7283, 0.9639], ["Al", 0.4355, 0.741, 0.6214], ["O", 0.214, 0.5257, 0.9485], ["Al", 0.0741, 0.3246, 0.7425], ["Al", 0.0079, 0.8321, 0.6096], ["O", 0.7606, 0.9505, 0.6818], ["Al", 0.6618, 0.7657, 0.8668], ["Al", 0.7852, 0.58, 0.5361]]}, "structure_after_r2scan": {"lattice_angstrom": [[12.272, 0.0, 0.0], [0.0, 12.272, 0.0], [0.0, 0.0, 32.623]], "sites_fractional": [["Ga", 0.9662, 0.9413, 0.4756], ["Ga", 0.2924, 0.2584, 0.4688], ["Ga", 0.9579, 0.4595, 0.4577], ["Ga", 0.2188, 0.7071, 0.4924], ["Ga", 0.504, 0.9783, 0.4607], ["Ga", 0.7891, 0.2422, 0.4696], ["Ga", 0.5096, 0.4648, 0.4667], ["Ga", 0.7703, 0.7238, 0.4656], ["Sb", 0.132, 0.3639, 0.4271], ["Sb", 0.3788, 0.1133, 0.4202], ["Sb", 0.1217, 0.8452, 0.4309], ["Sb", 0.3763, 0.6212, 0.4354], ["Sb", 0.6454, 0.3582, 0.4212], ["Sb", 0.8872, 0.1003, 0.4247], ["Sb", 0.6378, 0.8565, 0.4215], ["Sb", 0.8797, 0.6142, 0.412], ["Ga", 0.0025, 0.2451, 0.3785], ["Ga", 0.2378, 0.986, 0.3786], ["Ga", 0.0045, 0.7527, 0.3737], ["Ga", 0.2531, 0.5012, 0.3811], ["Ga", 0.5021, 0.2488, 0.3755], ["Ga", 0.7487, 0.9972, 0.3763], ["Ga", 0.491, 0.7441, 0.3791], ["Ga", 0.7432, 0.4945, 0.3723], ["Sb", 0.125, 0.125, 0.3292], ["Sb", 0.375, 0.375, 0.3292], ["Sb", 0.125, 0.625, 0.3292], ["Sb", 0.375, 0.875, 0.3292], ["Sb", 0.625, 0.125, 0.3292], ["Sb", 0.875, 0.375, 0.3292], ["Sb", 0.625, 0.625, 0.3292], ["Sb", 0.875, 0.875, 0.3292], ["Ga", 0.0, 0.0, 0.2821], ["Ga", 0.25, 0.25, 0.2821], ["Ga", 0.0, 0.5, 0.2821], ["Ga", 0.25, 0.75, 0.2821], ["Ga", 0.5, 0.0, 0.2821], ["Ga", 0.75, 0.25, 0.2821], ["Ga", 0.5, 0.5, 0.2821], ["Ga", 0.75, 0.75, 0.2821], ["Sb", 0.125, 0.375, 0.2351], ["Sb", 0.375, 0.125, 0.2351], ["Sb", 0.125, 0.875, 0.2351], ["Sb", 0.375, 0.625, 0.2351], ["Sb", 0.625, 0.375, 0.2351], ["Sb", 0.875, 0.125, 0.2351], ["Sb", 0.625, 0.875, 0.2351], ["Sb", 0.875, 0.625, 0.2351], ["Ga", 0.0, 0.25, 0.1881], ["Ga", 0.25, 0.0, 0.1881], ["Ga", 0.0, 0.75, 0.1881], ["Ga", 0.25, 0.5, 0.1881], ["Ga", 0.5, 0.25, 0.1881], ["Ga", 0.75, 0.0, 0.1881], ["Ga", 0.5, 0.75, 0.1881], ["Ga", 0.75, 0.5, 0.1881], ["Sb", 0.125, 0.125, 0.1411], ["Sb", 0.375, 0.375, 0.1411], ["Sb", 0.125, 0.625, 0.1411], ["Sb", 0.375, 0.875, 0.1411], ["Sb", 0.625, 0.125, 0.1411], ["Sb", 0.875, 0.375, 0.1411], ["Sb", 0.625, 0.625, 0.1411], ["Sb", 0.875, 0.875, 0.1411], ["Ga", 0.9956, 0.0055, 0.0952], ["Ga", 0.2439, 0.2601, 0.0943], ["Ga", 0.9953, 0.5037, 0.0886], ["Ga", 0.2403, 0.7561, 0.0935], ["Ga", 0.4982, 0.0073, 0.0947], ["Ga", 0.7512, 0.2518, 0.092], ["Ga", 0.4892, 0.51, 0.0956], ["Ga", 0.7538, 0.7482, 0.0942], ["Sb", 0.1229, 0.3689, 0.0393], ["Sb", 0.3895, 0.155, 0.0501], ["Sb", 0.1146, 0.8838, 0.0469], ["Sb", 0.3623, 0.6298, 0.0457], ["Sb", 0.6189, 0.3914, 0.0504], ["Sb", 0.8873, 0.1316, 0.0433], ["Sb", 0.6329, 0.8852, 0.0508], ["Sb", 0.8686, 0.6365, 0.0387], ["Ga", 0.04, 0.2114, 0.9876], ["Ga", 0.2434, 0.0346, 0.0166], ["Ga", 0.9746, 0.7898, 0.9922], ["Ga", 0.2711, 0.4779, 0.996], ["Ga", 0.4887, 0.2992, 0.997], ["Ga", 0.7797, 0.9812, 0.0026], ["Ga", 0.515, 0.7474, 0.0107], ["Ga", 0.6966, 0.5399, 0.0006], ["O", 0.9647, 0.4048, 0.7212], ["O", 0.737, 0.5916, 0.5878], ["Al", 0.4274, 0.1583, 0.7989], ["Al", 0.2482, 0.5091, 0.7386], ["Al", 0.2877, 0.725, 0.6905], ["O", 0.4763, 0.035, 0.6752], ["O", 0.4293, 0.8297, 0.5732], ["O", 0.9167, 0.043, 0.9046], ["O", 0.586, 0.6345, 0.9818], ["O", 0.8464, 0.8509, 0.4883], ["Al", 0.0328, 0.2999, 0.8389], ["O", 0.6281, 0.4324, 0.631], ["O", 0.7337, 0.0339, 0.9523], ["Al", 0.4565, 0.5626, 0.7952], ["O", 0.4047, 0.2823, 0.6934], ["Al", 0.907, 0.5125, 0.6934], ["Al", 0.666, 0.6974, 0.6125], ["Al", 0.066, 0.6817, 0.7793], ["O", 0.2837, 0.4034, 0.8886], ["O", 0.6977, 0.211, 0.5134], ["O", 0.8581, 0.702, 0.538], ["Al", 0.6979, 0.8259, 0.6944], ["Al", 0.2886, 0.1742, 0.5722], ["Al", 0.0695, 0.0407, 0.7295], ["O", 0.8625, 0.8808, 0.9719], ["O", 0.2439, 0.3059, 0.5967], ["Al", 0.2395, 0.8717, 0.8832], ["O", 0.6733, 0.8059, 0.5718], ["O", 0.6839, 0.6808, 0.9105], ["Al", 0.0062, 0.5619, 0.6223], ["Al", 0.2698, 0.5482, 0.6369], ["O", 0.3591, 0.9524, 0.8989], ["O", 0.7527, 0.0816, 0.8296], ["O", 0.1657, 0.2381, 0.8387], ["O", 0.95, 0.8813, 0.8039], ["Al", 0.6506, 0.3315, 0.54], ["O", 0.4938, 0.813, 0.9588], ["Al", 0.56, 0.8916, 0.5836], ["O", 0.9753, 0.7384, 0.741], ["Al", 0.4919, 0.6862, 0.7201], ["O", 0.0101, 0.6073, 0.6764], ["Al", 0.088, 0.1671, 0.666], ["O", 0.5993, 0.2567, 0.9613], ["Al", 0.6452, 0.3042, 0.7719], ["Al", 0.6592, 0.7505, 0.7839], ["Al", 0.0882, 0.9068, 0.8093], ["Al", 0.532, 0.2327, 0.7071], ["Al", 0.5284, 0.3577, 0.848], ["Al", 0.2953, 0.7495, 0.7936], ["O", 0.8965, 0.6005, 0.8906], ["O", 0.3806, 0.5006, 0.7579], ["O", 0.6251, 0.2426, 0.5813], ["O", 0.758, 0.8006, 0.7476], ["Al", 0.3542, 0.9057, 0.5379], ["O", 0.6308, 0.8582, 0.8171], ["O", 0.7213, 0.7208, 0.6604], ["O", 0.906, 0.2418, 0.8557], ["O", 0.7971, 0.5041, 0.7275], ["Al", 0.4432, 0.941, 0.9426], ["Al", 0.6902, 0.1128, 0.5605], ["Al", 0.3845, 0.3821, 0.5271], ["O", 0.7577, 0.9929, 0.5354], ["O", 0.3024, 0.1753, 0.7665], ["O", 0.9555, 0.5088, 0.5748], ["O", 0.2825, 0.7504, 0.9115], ["Al", 0.0025, 0.7253, 0.8749], ["O", 0.5223, 0.0567, 0.9226], ["O", 0.1463, 0.5123, 0.6107], ["O", 0.2459, 0.5783, 0.69], ["Al", 0.3306, 0.2943, 0.6413], ["O", 0.1245, 0.6195, 0.5252], ["O", 0.7968, 0.3142, 0.6288], ["Al", 0.7961, 0.8383, 0.5435], ["Al", 0.6584, 0.292, 0.6307], ["O", 0.4711, 0.9505, 0.5116], ["Al", 0.6412, 0.134, 0.9361], ["O", 0.6427, 0.2872, 0.8287], ["Al", 0.3835, 0.7132, 0.8708], ["Al", 0.2457, 0.0662, 0.9351], ["O", 0.8761, 0.5021, 0.6426], ["O", 0.0031, 0.3324, 0.7887], ["O", 0.5488, 0.6619, 0.77], ["O", 0.4136, 0.2768, 0.8354], ["O", 0.9453, 0.9667, 0.7261], ["O", 0.8465, 0.48, 0.8125], ["Al", 0.6676, 0.3599, 0.92], ["Al", 0.16, 0.486, 0.8944], ["Al", 0.1383, 0.0082, 0.5622], ["O", 0.0132, 0.0066, 0.5292], ["Al", 0.8717, 0.3999, 0.7667], ["O", 0.1391, 0.1451, 0.5771], ["Al", 0.1777, 0.5001, 0.5556], ["Al", 0.6922, 0.5143, 0.8247], ["Al", 0.0309, 0.9579, 0.8859], ["O", 0.4229, 0.6924, 0.6733], ["O", 0.7623, 0.4218, 0.5502], ["Al", 0.7782, 0.2172, 0.8267], ["O", 0.524, 0.3726, 0.9022], ["O", 0.5162, 0.76, 0.8812], ["O", 0.1051, 0.8332, 0.8621], ["O", 0.1352, 0.0246, 0.6808], ["Al", 0.2843, 0.2514, 0.7213], ["O", 0.1559, 0.9677, 0.9159], ["Al", 0.4699, 0.8961, 0.6773], ["O", 0.5907, 0.1967, 0.6592], ["O", 0.5312, 0.4947, 0.8336], ["O", 0.7383, 0.2266, 0.9088], ["O", 0.6484, 0.4529, 0.777], ["O", 0.7007, 0.664, 0.8271], ["O", 0.3352, 0.9975, 0.9723], ["O", 0.3825, 0.4485, 0.6391], ["O", 0.8994, 0.3364, 0.4858], ["Al", 0.0976, 0.2874, 0.5842], ["O", 0.9297, 0.8422, 0.8954], ["O", 0.0154, 0.694, 0.5954], ["O", 0.6937, 0.6196, 0.494], ["O", 0.3904, 0.4013, 0.9704], ["O", 0.1157, 0.6217, 0.8881], ["Al", 0.5148, 0.5203, 0.6458], ["O", 0.1451, 0.0104, 0.7723], ["O", 0.3277, 0.0854, 0.8322], ["O", 0.5369, 0.8414, 0.6337], ["Al", 0.8246, 0.9296, 0.9176], ["O", 0.5573, 0.8228, 0.7136], ["O", 0.7295, 0.4717, 0.9505], ["Al", 0.2911, 0.2655, 0.8657], ["O", 0.1578, 0.7912, 0.786], ["O", 0.7081, 0.904, 0.8846], ["O", 0.9933, 0.6544, 0.825], ["O", 0.3492, 0.7367, 0.7429], ["O", 0.3185, 0.8266, 0.8394], ["O", 0.3761, 0.3853, 0.4711], ["Al", 0.6528, 0.9886, 0.8397], ["O", 0.2456, 0.835, 0.5169], ["O", 0.1543, 0.788, 0.6839], ["Al", 0.7715, 0.4613, 0.6094], ["O", 0.6319, 0.3353, 0.7167], ["O", 0.3606, 0.6394, 0.824], ["O", 0.3274, 0.8714, 0.6665], ["O", 0.5316, 0.4008, 0.5229], ["Al", 0.9463, 0.5308, 0.8464], ["Al", 0.1915, 0.9098, 0.6566], ["Al", 0.5436, 0.6865, 0.9295], ["Al", 0.4079, 0.452, 0.9185], ["Al", 0.4202, 0.0664, 0.8753], ["O", 0.1224, 0.9139, 0.6051], ["Al", 0.9834, 0.63, 0.5445], ["O", 0.9212, 0.5293, 0.5062], ["O", 0.9517, 0.2734, 0.5679], ["O", 0.9725, 0.2463, 0.9407], ["O", 0.0489, 0.4285, 0.865], ["Al", 0.8933, 0.8539, 0.7576], ["O", 0.1661, 0.1255, 0.9774], ["O", 0.5804, 0.0353, 0.5885], ["O", 0.9466, 0.0987, 0.6522], ["Al", 0.9436, 0.3938, 0.5382], ["O", 0.0972, 0.0281, 0.8427], ["O", 0.0364, 0.274, 0.6352], ["O", 0.2831, 0.0238, 0.5553], ["O", 0.7149, 0.4583, 0.8764], ["O", 0.33, 0.2441, 0.5256], ["O", 0.2017, 0.3675, 0.7349], ["Al", 0.7661, 0.5642, 0.9082], ["O", 0.0992, 0.3858, 0.5403], ["Al", 0.1977, 0.1046, 0.8104], ["O", 0.2964, 0.6747, 0.6155], ["Al", 0.8861, 0.0241, 0.5586], ["Al", 0.5081, 0.1037, 0.6306], ["O", 0.314, 0.4908, 0.5451], ["O", 0.8194, 0.1218, 0.5882], ["O", 0.396, 0.1801, 0.6113], ["O", 0.5611, 0.5569, 0.6974], ["O", 0.3178, 0.1656, 0.9045], ["Al", 0.0212, 0.7431, 0.6903], ["O", 0.5257, 0.0672, 0.8375], ["O", 0.5325, 0.2031, 0.7619], ["O", 0.1487, 0.5747, 0.7674], ["O", 0.0605, 0.1856, 0.7225], ["Al", 0.8904, 0.9769, 0.6742], ["Al", 0.8846, 0.1844, 0.9061], ["O", 0.8967, 0.8917, 0.5796], ["Al", 0.9029, 0.2202, 0.6168], ["O", 0.4353, 0.5916, 0.9138], ["O", 0.9589, 0.8462, 0.6591], ["Al", 0.6564, 0.4775, 0.7235], ["Al", 0.1773, 0.6731, 0.9333], ["O", 0.5331, 0.632, 0.6112], ["O", 0.225, 0.2234, 0.6723], ["O", 0.7906, 0.2788, 0.7762], ["O", 0.0717, 0.7372, 0.9566], ["Al", 0.4264, 0.7333, 0.6179], ["O", 0.2073, 0.5322, 0.9469], ["Al", 0.0665, 0.3219, 0.7405], ["Al", 0.9999, 0.8298, 0.6077], ["O", 0.7556, 0.9477, 0.6795], ["Al", 0.6556, 0.7727, 0.8651], ["Al", 0.7748, 0.5751, 0.5351]]}, "definitions": "The barrier for holes is the channel's valence edge less the insulator's, and that for electrons is the insulator's conduction edge less the channel's. By our own rule, the glass's valence edge passes over one filled level for every 20 anions, which in oxides usually puts it 0.2 to 0.7 eV under the highest, and with nitrogen can put it further. Its conduction edge passes over up to as many empty levels that are spread over fewer than ten atoms.", "run_times": ["r²SCAN and HSE06 on the channel's crystal in our DFT code (8 atoms): 64 s on 16 vCPUs (AMD EPYC).", "melt, quench and vibrations of the glass with PET-MAD, 6 runs (125 atoms): 1,840 to 2,189 s each on 4 vCPUs (Intel Xeon).", "r²SCAN relaxation of the glass in our DFT code, 6 runs (125 atoms): 111 to 282 s each on 16 vCPUs (AMD EPYC, Intel Xeon).", "levels of the glass in our DFT code, once with HSE06 and twice with dielectric-dependent PBE0, 6 runs (125 atoms): 141 to 354 s each on 16 vCPUs (AMD EPYC, Intel Xeon).", "melt and quench of the insulator on the channel with PET-MAD, 10 runs (285 atoms): 723 to 1,754 s each on 16 vCPUs (AMD EPYC, Intel Xeon).", "r²SCAN relaxation of the stack in our DFT code, 10 runs (285 atoms): 217 to 1,145 s each on 16 vCPUs (AMD EPYC, Intel Xeon)."]}